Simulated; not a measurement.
{"formula": "C9H13NO4", "space_group": "P2_1", "property": "orbital make-up of the electronic states", "method": {"name": "r²SCAN+rVV10, with Löwdin's projections of the states", "program": "our DFT code", "known_error": "In our tests on 61 crystals, our DFT code and VASP agreed within 0.05 eV on a centre and 1 point on a share nine times in ten, but another choice of orbitals often changes a share by 10 to 60% of itself, and typically moves a centre by 0.1 eV, or by 0.3 for an early metal's d and 0.7 for a metal's p."}, "notes": ["Our DFT code projects the states on free atoms' orbitals, made orthogonal by Löwdin's method, and our own script averages over energy, so counts and shares are approximate.", "A shell's centre is the mean energy of the middle 80% of its filled states, over all its element's atoms, and its marks are the means around their 10% and 90% points. Its count includes its share of the bonds, so a formally empty shell has one too.", "What a shell has below the lowest energy that is counted, as in the 2s bands of N, O and F, is left out, so its count can be short.", "Energies are from the valence-band top, and states are counted down to −12 eV. A shell may have gaps between its marks, so its centre is a mean and needn't be a level. Weight in a distant band can pull a mark far out, and the centre too.", "The shares of the highest filled and the lowest empty state are means over any states that are degenerate with them. Those within 0.3 eV can differ, since a flatter band nearby can outweigh that state.", "The rest of the states lies in shells that aren't named, such as most elements' outer s, or in no orbital, as between the atoms.", "The remaining notes are on the crystal's structure and ground state.", "In a crystal of molecules, the gap in r²SCAN+rVV10 was typically 35 to 45% narrower than by G₀W₀ in our tests."], "structure": {"cell": {"a": 6.109, "b": 8.072, "c": 10.159, "beta": 105.14}, "sites": [["C", "2a", -0.0005, 0, 0.199], ["C", "2a", 0.0629, 0.7429, 0.6521], ["C", "2a", 0.0528, 0.682, 0.7883], ["C", "2a", 0.1136, 0.9946, 0.0826], ["C", "2a", 0.2317, 0.8381, 0.6361], ["C", "2a", 0.1996, 0.6532, 0.2642], ["C", "2a", 0.2116, 0.1671, 0.0882], ["C", "2a", 0.3025, 0.8231, 0.2614], ["C", "2a", 0.4523, 0.3327, 0.6587], ["H", "2a", -0.0003, 0.9666, -0.0166], ["H", "2a", 0.0198, 0.6537, 0.2101], ["H", "2a", 0.0761, 0.2072, 0.4338], ["H", "2a", 0.1501, 0.4215, 0.8164], ["H", "2a", 0.2097, 0.7116, 0.8654], ["H", "2a", 0.2345, 0.8837, 0.5363], ["H", "2a", 0.2168, 0.6146, 0.3694], ["H", "2a", 0.286, 0.5635, 0.2151], ["H", "2a", 0.3693, 0.873, 0.7232], ["H", "2a", 0.3523, 0.2447, 0.7003], ["H", "2a", 0.3876, 0.458, 0.6629], ["H", "2a", 0.4379, 0.3002, 0.5525], ["H", "2a", 0.4839, 0.8904, 1.0172], ["O", "2a", 0.1337, 0.2673, 0.172], ["O", "2a", 0.1793, 0.9474, 0.3109], ["O", "2a", 0.2808, 0.8684, 0.1191], ["O", "2a", 0.4161, 0.3762, 0.043], ["N", "2a", 0.35, 0.2094, 0.0198]], "relaxed_in": "r²SCAN+rVV10", "starting_structure": "a measured one from the Crystallography Open Database"}, "values": {"filled_shells": {"C 2p": {"electrons_per_atom": 2.6, "centre_eV": -4.99, "lower_mark_eV": -8.9, "upper_mark_eV": -1.7}, "H 1s": {"electrons_per_atom": 0.6, "centre_eV": -5.19, "lower_mark_eV": -9.0, "upper_mark_eV": -2.8}, "O 2p": {"electrons_per_atom": 4.4, "centre_eV": -4.33, "lower_mark_eV": -9.0, "upper_mark_eV": -0.8}, "N 2p": {"electrons_per_atom": 3.3, "centre_eV": -3.51, "lower_mark_eV": -7.8, "upper_mark_eV": -0.3}}, "shares_within_0.3_eV_of_the_valence_band_top_percent": {"O 2p": 55, "N 2p": 24, "C 2p": 17, "H 1s": 2, "the rest": 2}, "shares_within_0.3_eV_of_the_conduction_band_bottom_percent": {"C 2p": 81, "O 2p": 4, "N 2p": 3, "H 1s": 2, "the rest": 11}, "shares_of_the_highest_filled_state_percent": {"O 2p": 52, "N 2p": 26, "C 2p": 18, "H 1s": 2, "the rest": 2}, "shares_of_the_lowest_empty_state_percent": {"C 2p": 81, "O 2p": 3, "N 2p": 2, "H 1s": 2, "the rest": 11}}, "ground_state": {"method": "r²SCAN+rVV10", "program": "our DFT code", "energy_above_hull_meV_per_atom": 300, "magnetic_order": "none"}, "notes_on_the_results": {"notes": ["The remaining notes are on the crystal's structure and ground state.", "Its volume ends 8% smaller than in the measured structure from which it began. The calculation leaves out thermal and zero-point expansion."]}, "run_times": {"this_property": ["Our DFT code, r²SCAN+rVV10 single point with density of states (54 atoms, 45 k-points, 420-point k-mesh for the density of states): 2.0 min on 16 vCPUs (AMD EPYC)."]}}